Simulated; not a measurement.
{"formula": "Ti3Mn2Rh", "space_group": "P4/mmm", "property": "magnetic ordering temperature, exchange couplings and magnons", "method": {"name": "r²SCAN linear response, with a classical Monte Carlo", "program": "The DFT code and UppASD 6.0.2"}, "notes": ["The spins are turned slightly, with all the electrons free to relax, and the energy is mapped on E = −Σ J e·e over pairs of unit vectors, so a positive J favours parallel spins.", "The Curie–Weiss temperature is much rougher than an ordering temperature, and can have the wrong sign where couplings compete.", "A coupling's neighbours are the number of such pairs that an atom of its first site has, on average.", "An element's sites are numbered as they come in the structure.", "The remaining notes are on the crystal's structure and ground state.", "r²SCAN can give a metal moments that are too large, or that the real one lacks, and can choose the wrong order."], "caution": "Some of these results are doubtful; see the notes after them.", "values": {"curie_temperature_K": 452, "mean_field_temperature_K": 581, "curie_weiss_temperature_K": 581, "model_keeps_the_order": true, "magnon_bandwidth_meV": 410, "mean_spins_by_hirshfeld_partitioning_μB": {"Mn": 1.0}, "chief_couplings": [{"pair": "Mn–Mn", "distance_Å": 3.01, "neighbours": 4, "J_meV": 18.3}, {"pair": "Mn–Mn", "distance_Å": 3.01, "neighbours": 1, "J_meV": 9.4}, {"pair": "Mn–Mn", "distance_Å": 4.25, "neighbours": 8, "J_meV": 5.1}, {"pair": "Mn–Mn", "distance_Å": 5.21, "neighbours": 4, "J_meV": 2.1}, {"pair": "Mn–Mn", "distance_Å": 6.01, "neighbours": 4, "J_meV": 0.8}, {"pair": "Mn–Mn", "distance_Å": 6.06, "neighbours": 1, "J_meV": 2.2}, {"pair": "Mn–Mn", "distance_Å": 6.72, "neighbours": 12, "J_meV": 0.6}]}, "structure": {"cell": {"a": 3.006, "c": 9.074}, "sites": [["Ti", "1a", 0, 0, 0], ["Ti", "2g", 0, 0, 0.3214], ["Mn", "2h", 0.5, 0.5, 0.166], ["Rh", "1d", 0.5, 0.5, 0.5]], "relaxed_in": "r²SCAN", "starting_structure": "a calculated one from the Open Quantum Materials Database"}, "ground_state": {"method": "r²SCAN", "program": "dft", "energy_above_hull_meV_per_atom": 11, "magnetic_order": "ferrimagnetic"}, "notes_on_the_results": {"notes": ["In this calculation it is a metal. The moments on Ti1 (0.59 μB) and Ti2 (0.38 μB) count as induced, and not as spins. Induced moments are by Hirshfeld's partitioning. The spins of Mn are given the atoms' own moments, by Hirshfeld's partitioning, since the DFT code's figure for the moment that turns with each is much smaller, or of the other sign. The magnons depend on that choice, and are rough.", "All of one atom's couplings add up to: Mn +150 meV. The model fades them out between 12 and 24 Å, and each sum is of the faded ones, though the chief couplings are given whole.", "In the model this order is stable against every small turn, so no spiral, canting or other order lies lower.", "Moments this small change their size as they turn, which the model leaves out, so the temperatures may be wrong by a factor of two or more.", "The magnons are from linear spin-wave theory without anisotropy, and the stiffness D of ħω = Dq² is 1890 meV Å², the geometric mean of three principal values that run from 790 to 2900. That is an exchange stiffness A of 6.0 pJ/m. The stiffness is for the crystal's own net moment, which is 0.33 times the sum of the model's spins. With the two so far apart, neither stiffness is given as a value. The higher magnons would be broadened by the electrons' spin flips. The model holds these small moments at a fixed size, so its magnons may be far off.", "The response is on a k-mesh of 1,024 points, with a smearing of 0.1 eV.", "A metal's distant couplings converge slowly. In our test on 142 metals of up to 16 atoms, by the force theorem, a k-mesh 1.5 times as fine, with the couplings faded out by 36 Å, changed the mean-field temperature by a median 1%. It changed those stiffnesses and magnon speeds that we would give as values by a median 3%, and one in ten by over 14%, and it reversed the order's stability against small turns in 9 of the metals."]}, "run_times": {"this_property": ["r²SCAN single point (6 atoms, 243 k-points, spin-polarised, light settings): 9 s on 4 vCPUs (AMD EPYC).", "r²SCAN single point with exchange couplings (6 atoms, 1,024 k-points, spin-polarised): 8.7 min on 4 vCPUs (Intel Xeon).", "UppASD, classical Heisenberg Monte Carlo temperature scan with the model's ground state and spin waves (2 spins and 1,413 couplings per cell, supercells of some thousands of spins): 4.9 min on 4 vCPUs (AMD EPYC).", "Together these used 55 vCPU-minutes."]}}